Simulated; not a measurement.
{"formula": "VNiB3", "space_group": "Cmcm", "property": "Bader charges", "method": {"name": "r²SCAN, with Bader's analysis of the density", "program": "our DFT code", "known_error": "In our tests on over 100 crystals, our DFT code's and VASP's mean charges of an element differed by 0.01 e in the median, and by about 0.3 e at most, in perchlorates, where our DFT code's match a calculation with all the electrons."}, "notes": ["Sites are numbered by element in the order of the structure's list, and are given only where an element's atoms differ by 0.05 e or more.", "A Bader charge is not an oxidation state: in a salt it's usually smaller, and in an alloy it also counts how the atoms share the space.", "Our own script averages the atoms' charges, and gives any maximum of the density on a bond between two like atoms of a non-metal or metalloid to those atoms.", "Electrons between the atoms, as in an electride, count as an atom's unless the density has a maximum there."], "caution": "The crystal's structure or ground state is in some doubt; see the notes after the results.", "structure": {"cell": {"a": 3.006, "b": 17.572, "c": 2.966}, "sites": [["V", "4c", 0, 0.0724, 0.25], ["Ni", "4c", 0, 0.7939, 0.25], ["B", "4c", 0, 0.3769, 0.25], ["B", "4c", 0, 0.4753, 0.25], ["B", "4c", 0, 0.6752, 0.25]], "relaxed_in": "r²SCAN", "starting_structure": "a calculated one from the Open Quantum Materials Database"}, "values": {"mean_charges_e": {"V": 1.32, "Ni": 0.26, "B": -0.53}, "charges_of_unlike_sites_e": {"B1": -0.56, "B2": -0.68, "B3": -0.34}, "mean_basin_volumes_Å3": {"V": 7.9, "Ni": 9.2, "B": 7.4}}, "ground_state": {"method": "r²SCAN", "program": "our DFT code", "energy_above_hull_meV_per_atom": 0, "magnetic_order": "antiferromagnetic", "kind_of_order_is_decided_in_this_method": false}, "notes_on_the_results": {"notes": ["The remaining notes are on the crystal's structure and ground state.", "The magnetic order is undecided, since the lowest states are too close to rank with confidence. DFT often gives a metal weak moments that the real one lacks, so this one's may not be real."]}, "run_times": {"this_property": ["Our DFT code, r²SCAN single point with Bader charges (20 atoms, 576 k-points, spin-polarised): 87 s on 16 vCPUs (AMD EPYC)."]}}